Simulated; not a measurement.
{"material": "amorphous Sn₀.₉La₀.₁O₁.₄₂N₀.₃₅ on GaN", "family": "amorphous insulators on GaN and silicon carbide", "design": {"channel": "GaN", "host": "Sn", "guest": "La", "share": 0.1, "nitrogen": 0.2}, "method": "Our DFT code. PAW at 500 eV. The learned potential PET-MAD quenches ten periodic stacks of the insulator and the channel, and six cells of the glass alone, and r²SCAN then relaxes them, the stacks for up to about eight steps. The stacks line up the two sides' potentials. The glass's edges are medians over its cells, from PBE0 with 1/ε∞ of exact exchange, in a snapshot of PET-MAD's zero-point and 300 K vibrations, and the channel's from HSE06 with spin–orbit coupling. By our own rule, each edge of the glass lies beyond a tail of a few levels. VASP's r²SCAN gives ε∞, the channel's lattice and its spin–orbit shift.", "check_against_measurements": {"summary": "Barriers for holes were compared with 18 photoemission values from three groups, mostly of simple oxides on GaN. A change of insulator within one group's values was 0.63 eV off, against 1.03 eV for predicting no change, but among the metal oxides alone it was hardly better than predicting no change. Barriers for electrons failed the same check (1.6 eV off, no better than no change), and oxynitrides, the interface's own dipole and the other properties are unchecked.", "properties": {"barrier for holes": {"bar": "missed, with an error in a change of 0.63 eV, where 0.5 was allowed and predicting no change gives 1.03", "least_change_taken_as_resolved": "0.65 eV"}}, "failed": {"barrier for electrons": "an error in a change of 1.63 eV, against a bar of 0.50 and 1.60 for predicting no change"}}, "known_limit": "Against 12 measured cases on GaN and SiC, ten of this method's conduction edges were within about 0.8 eV, as often high as low. MgO's was about 3 eV too low, and that of an oxide of Al and Ti 1.5 eV too high. So a change in the barrier for electrons between insulators was no better than predicting none.", "no_result": "Only 3 of the 6 cells of the glass could be calculated.", "run_times": ["r²SCAN and HSE06 on the channel's crystal in our DFT code (4 atoms): 11 s on 16 vCPUs (Intel Xeon).", "melt, quench and vibrations of the glass with PET-MAD, 6 runs (111 atoms): 2,056 to 3,855 s each on 4 vCPUs (AMD EPYC).", "r²SCAN relaxation of the glass in our DFT code, 6 runs (111 atoms): 323 to 651 s each on 16 vCPUs (AMD EPYC, Intel Xeon).", "levels of the glass in our DFT code, once with HSE06 and twice with dielectric-dependent PBE0, 3 runs (111 atoms): 355 to 667 s each on 16 vCPUs (AMD EPYC, Intel Xeon).", "melt and quench of the insulator on the channel with PET-MAD, 10 runs (290 atoms): 748 to 1,840 s each on 16 vCPUs (AMD EPYC, Intel Xeon).", "r²SCAN relaxation of the stack in our DFT code, 10 runs (380 atoms): 435 to 1,245 s each on 16 vCPUs (AMD EPYC, Intel Xeon)."]}